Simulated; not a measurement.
{"formula": "K3Na2SnP3", "space_group": "Cmce", "property": "point defect", "of": {"defect": "K vacancy", "site": ["K", "16g", 0.1673, 0.228, 0.8239]}, "method": {"name": "r²SCAN+rVV10 supercell at one k-point, searched from several starting structures in PBEsol, corrected for its size, and set against HSE06's band edges", "program": "VASP 6.6.1, with our DFT code for the band edges and the permittivity, and pydefect 0.10.1 for the correction", "known_error": "This sort of defect wasn't checked systematically, but donors' levels deeper than 0.1 eV were 0.4 eV from measured ones on average, and anion vacancies' 0.6 eV, and localised holes were up to 0.8 eV too deep; formation energies were 0.5 eV off for Schottky and Frenkel pairs, nearly all in halides, and a like calculation of neutral oxygen vacancies was 0.8 eV off."}, "notes": ["The remaining notes are on the crystal's structure and ground state.", "The gap in r²SCAN+rVV10 is typically 20 to 30% too narrow, by our tests."], "caution": "Some of these results are doubtful; see the notes after them.", "values": {"host_band_gap_eV": 1.82, "stable_charges": [0, -1], "further_charges_may_be_stable": true, "transition_levels": [{"charges": "0/-1", "above_valence_band_eV": 0.5, "below_conduction_band_eV": 1.33, "kind": "hole localised at the defect"}], "formation_energy_with_fermi_level_at_valence_band_top_eV": {"0": 1.29, "-1": 1.78}, "formation_energy_with_fermi_level_in_mid_gap_eV": 0.87, "growth_for_these_energies": {"favours_the_defect": "most", "chemical_potentials_from_elements_at_0_K_eV": {"K": -0.72}, "in_equilibrium_with": ["solid Na₅SnP₃ from the Materials Project", "solid K₂P₃ from the Materials Project", "solid KSnP (structure by analogy)"]}, "opposite_growth": {"chemical_potentials_from_elements_at_0_K_eV": {"K": -0.15}, "in_equilibrium_with": ["solid KSn from the Materials Project", "solid K₂NaP (structure by analogy)", "solid K₈SnP₄ (structure by analogy)"], "adds_to_formation_energy_eV": 0.57}, "unpaired_electrons": {"0": 1, "-1": 0}, "capture_of_a_carrier": {"charge_before": 0, "captures": "electron", "zero_phonon_line_eV": 1.33, "relaxation_energy_eV": 0.33, "mean_phonon_energy_meV": 23, "huang_rhys_factor": 13.9, "classical_barrier_to_nonradiative_capture_eV": 0.78, "emission_peak_if_radiative_eV": 1.0, "emission_width_at_300_K_eV": 0.32}}, "structure": {"cell": {"a": 19.827, "b": 6.617, "c": 14.904}, "sites": [["K", "8f", 0, 0.2359, 0.1802], ["K", "16g", 0.1673, 0.228, 0.8239], ["Na", "8d", 0.0808, 0, 0], ["Na", "8d", 0.2446, 0, 0], ["Sn", "8d", 0.4114, 0, 0], ["P", "8f", 0, 0.2043, 0.407], ["P", "16g", 0.1583, 0.2205, 0.604]], "relaxed_in": "r²SCAN+rVV10", "starting_structure": "a calculated one from the Materials Project"}, "ground_state": {"method": "r²SCAN+rVV10", "program": "our DFT code", "energy_above_hull_meV_per_atom": 0, "magnetic_order": "none"}, "notes_on_the_results": {"notes": ["Charges from +1 to −1 were calculated, in a supercell of 72 atoms whose images lie 10.5 Å apart. There, at one mean-value k-point, away from Γ, VASP relaxed six defect structures with PBEsol, and then, with r²SCAN+rVV10, the best at each charge that the defect held. A relaxation stops, often at its first step in the second functional, once it is predicted to gain under 4 meV more in the first or 8 meV in the second, and that gain is counted. One that runs out of steps may have up to 50 meV left. The size correction (after Kumagai and Oba) uses a static permittivity of 8.6 to 13.2 by axis. Of two sites it is on the one that is lowest at a charge of −1, by 0.12 eV in PBEsol. Its other charges were started only there, and on another site its levels may differ.", "Aligned by the mean electrostatic potential, HSE06's valence-band top lies 0.27 eV below r²SCAN+rVV10's, and its conduction-band bottom 0.10 eV above r²SCAN+rVV10's, whose gap is 1.45 eV with the supercell's settings. These values leave out spin–orbit coupling, which hardly changes the ground state's gap. Unless it is said below, a deep level stays put while those edges move, so its depth changes by that edge's shift.", "At the level (0/−1) the hole is localised on and around one P (one with 4 K, 3 Na and 1 Sn neighbours). Its energy is taken from the orbital that it empties, in the distorted cell with that orbital filled, since r²SCAN would spread it out, and moves with the valence-band top from r²SCAN to HSE06. It isn't known whether the defect can turn positive, since no starting structure put a second hole into the first one's distortion.", "At a charge of −1, its 5 nearest P (at first 3.28 to 3.62 Å away) move about 0.1 Å outwards, its 3 nearest Na (at first 3.39 to 3.63 Å away) move about 0.2 Å inwards, its nearest Sn (at first 3.54 Å away) moves about 0.05 Å inwards, and its 4 nearest K (at first 3.96 Å away) move about 0.25 Å inwards. At a charge of 0 the defect has the localised hole. 43% of its orbital is on one P, with 29% in all on two more P, up to 4.7 Å away. The first P's bond to Sn, of 2.51 Å, lengthens by 0.03 Å, its 3 bonds to Na, of 2.81 to 2.91 Å, lengthen by between 0.03 and 0.06 Å, and its 4 bonds to K, of 3.24 to 3.50 Å, lengthen by between 0.04 and 0.14 Å.", "At a charge of 0 the defect can capture an electron from the conduction-band bottom, which frees 1.33 eV. The atoms then move, by 2.5 amu^½ Å in mass-weighted distance, and give 0.33 eV to phonons, so the emission peaks at 1.00 eV. Of that relaxation, 0.14 eV is the correction for the cell's size, mostly for the ions' polarisation beyond it. The motion and its forces are only those within the cell. By the forces that set off that motion, the phonons' mean energy is 23 meV, and so the Huang–Rhys factor is 14. That makes the band 0.21 eV wide at half its height in the cold, and 0.32 eV at 300 K. The two states' parabolas cross 0.78 eV up, which is the classical barrier to capture without light. Any error in HSE06's gap passes into these energies. Stiff modes rule the phonons' mean energy, so the Huang–Rhys factor is a lower bound. In our tests in GaN, this method's emission peaks were 0.15 to 0.9 eV too low.", "With the Fermi level less than 0.04 eV below the conduction-band bottom its energy is below zero, so it would form until it had pushed the Fermi level back."]}, "run_times": {"this_property": ["Our DFT code, r²SCAN single point (36 atoms, 12 k-points): 25 s on 4 vCPUs (AMD EPYC).", "Our DFT code, r²SCAN single point (36 atoms, 48 k-points): 17 s on 16 vCPUs (AMD EPYC).", "Our DFT code, r²SCAN single point with band energies, 3 runs (36 atoms): from 10 s (24 k-points, bands at 4 k-points) to 27 s (12 k-points, bands at 59 k-points) on 16 vCPUs (AMD EPYC), summing to 57 s.", "Our DFT code, HSE06 single point with band energies (36 atoms, 6 k-points, bands at 2 k-points): 2.8 min on 32 vCPUs (Intel Xeon).", "Our DFT code, r²SCAN DFPT Γ-point phonons, permittivity and Born charges with their ground state (36 atoms, 16 k-points, further k-points of its own for the field's response): 3.0 min on 16 vCPUs (AMD EPYC).", "pydefect, finite-size charge corrections, 13 runs: 2 to 3 s each on 4 vCPUs (AMD EPYC), summing to 29 s.", "Its runs, timed or not, include those on the perfect crystal, and any on an element, but not those behind its hull of competing phases."]}}